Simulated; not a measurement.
{"formula": "Fe2NiPt5", "space_group": "Pbam", "property": "plasma frequency and Fermi velocity", "method": {"name": "r²SCAN", "program": "The DFT code and BoltzTraP2 26.3.1", "known_error": "In our tests on 28 metals, its plasma frequencies missed the measured ones by 13% in the median and were mostly too high, most of all in the magnets Fe and FeSn, at 1.7 and 2.6 times the measured."}, "notes": ["BoltzTraP2 interpolated the bands from 7560 irreducible k-points. The sums over the Fermi surface are at 300 K, without spin–orbit coupling. The plasma frequency is Drude's, unscreened. All electrons are taken to have one mean free path λ, which isn't calculated. Correlations that make electrons heavier are left out.", "These are the figures of the magnetic order that is given, and can change much with that order.", "The remaining notes are on the crystal's structure and ground state.", "r²SCAN puts the magnetic metals Cr, Fe and Co too low in energy beside many of their compounds, so one that has been made can seem unstable, most of all where that element is among its competing phases.", "r²SCAN can give a metal moments that are too large, or that the real one lacks, and can choose the wrong order."], "structure": {"cell": {"a": 5.419, "b": 10.802, "c": 3.866}, "sites": [["Fe", "4g", 0.2428, 0.3755, 0], ["Ni", "2b", 0, 0, 0.5], ["Pt", "2d", 0, 0.5, 0.5], ["Pt", "4g", 0.2325, 0.1179, 0], ["Pt", "4h", 0.0183, 0.7553, 0.5]], "relaxed_in": "r²SCAN", "starting_structure": "a calculated one from the Alexandria database"}, "values": {"plasma_frequency_eV": 4.91, "rms_fermi_velocity_1e5_m_per_s": 4.68, "resistivity_times_mean_free_path_1e-16_ohm_m2": 11.6, "lowest_plasma_frequency_eV": 4.85, "highest_plasma_frequency_eV": 5.04, "resistivity_times_mean_free_path_along_best_axis_1e-16_ohm_m2": 11.3, "resistivity_times_mean_free_path_along_worst_axis_1e-16_ohm_m2": 11.9, "spin_polarisation_of_current_percent": 39}, "ground_state": {"method": "r²SCAN", "program": "dft", "energy_above_hull_meV_per_atom": 7, "magnetic_order": "ferromagnetic"}, "notes_on_the_results": {"notes": ["The plasma frequency is 5.04 eV along b, 4.85 along a and 4.85 along c, with a root mean square of 4.91.", "The resistivity times λ is 11.3 × 10⁻¹⁶ Ω m² along c, 11.6 along b and 11.9 along a, with a harmonic mean of 11.6.", "The mean plasma frequency is 4.09 eV for the majority spin and 2.72 eV for the minority spin, which add in squares. In these sums the two spins have 0.20 and 0.40 states per eV and atom, with root-mean-square velocities of 6.81 and 3.16 × 10⁵ m/s. With one relaxation time, the current's spin polarisation is 39%, in favour of the majority spin."]}, "run_times": {"this_property": ["r²SCAN single point with band energies, 62 runs (16 atoms, 420 k-points, spin-polarised): from 43 s (bands at 231 k-points) to 88 s (bands at 160 k-points) on 16 vCPUs, summing to 66 min.", "BoltzTraP2, band interpolation and Boltzmann transport, 5 runs (16 atoms): from 18 s (24 bands, 70 irreducible k-points) to 71 s (25 bands, 2,771 irreducible k-points) on 4 vCPUs (AMD EPYC), summing to 2.7 min.", "BoltzTraP2, band interpolation and Boltzmann transport (16 atoms, 25 bands, 7,560 irreducible k-points): 3.9 min on 32 vCPUs (AMD EPYC).", "Together these used 20 vCPU-hours."]}}